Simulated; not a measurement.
{"formula": "CsYHgSe3", "space_group": "Cmcm", "property": "relaxed structure and ground state", "method": {"name": "PBE", "program": "VASP 6.6.1", "in_general": "The crystal is relaxed with density functional theory in VASP, a plane-wave PAW code, using PBE, a GGA functional, with spin. DFT starts from a learned potential's guess (PET-MAD or PET-OMat) where that lies near the starting structure, and from the starting structure too where the guess goes far. A few collinear magnetic orders are tried wherever a moment survives, and the relaxation keeps the starting symmetry unless such an order lowers it. All this is at 0 K, for perfectly ordered crystals, without zero-point energy, spin–orbit coupling, a Hubbard U or long-range dispersion forces. VASP gives the energies, forces and stresses, and our own optimiser moves the atoms and the cell, with the stress corrected for the finite cutoff."}, "structure": {"cell": {"a": 4.302, "b": 16.385, "c": 11.161}, "sites": [["Cs", "4c", 0, 0.2554, 0.25], ["Y", "4a", 0, 0, 0], ["Hg", "4c", 0, 0.5454, 0.25], ["Se", "4c", 0, 0.9396, 0.25], ["Se", "8f", 0, 0.3822, 0.5407]], "relaxed_in": "PBE", "starting_structure": "a measured one from the Crystallography Open Database", "before_relaxation": {"space_group": "Cmcm", "cell": {"a": 4.223, "b": 15.839, "c": 10.997}, "sites": [["Cs", "4c", 0, 0.2563, 0.25], ["Y", "4a", 0, 0, 0], ["Hg", "4c", 0, 0.5472, 0.25], ["Se", "4c", 0, 0.9399, 0.25], ["Se", "8f", 0, 0.3784, 0.5416]]}}, "values": {"volume_Å3_per_atom": 32.78, "density_g_per_cm3": 5.57, "formation_energy_eV_per_atom": -1.252, "band_gap_eV": 1.39, "least_direct_gap_eV": 1.39, "magnetic_order": "none"}, "measured": ["Measured at 153 K: a = 4.223 Å, b = 15.839 Å and c = 10.997 Å (Mitchell et al., Inorganic Chemistry, 2003; COD 4313795). The relaxed volume is 7.0% larger. In the measured cell, the relaxed fractional coordinates put every atom within 0.07 Å of its measured place."], "notes_on_the_results": {"notes": ["Relaxed CsYHgSe₃: space group Cmcm, 12 atoms in the primitive cell, 32.78 Å³ per atom, 5.57 g/cm³", "Neighbours: Cs has 8 Se (2 at 3.71, 2 at 3.85 and 4 at 3.89 Å). Y has 6 Se (4 at 2.93 and 2 at 2.96 Å) [YSe₆ octahedron, angles 85 to 95°]. Hg has 4 Se (2 at 2.62 and 2 at 2.76 Å) [HgSe₄ tetrahedron, angles 102 to 126°]. Se1 has 2 Hg at 2.76 Å, 2 Y at 2.96 Å and 2 Cs at 3.71 Å. Se2 has 1 Hg at 2.62 Å, 2 Y at 2.93 Å and 3 Cs (1 at 3.85 and 2 at 3.89 Å). The shortest Y–Hg distance is 3.60 Å.", "Formation energy: −1.252 eV per atom, from bcc Cs (space group Im-3m), hcp Y (space group P6_3/mmc), simple cubic Hg (space group Pm-3m, not its usual form) and trigonal Se (space group P3_121).", "Magnetism: no moments survive from a start with parallel spins.", "Band gap (PBE): 1.39 eV, direct, at Γ."]}, "run_times": {"this_calculation": ["VASP, PBE single point, 2 runs (12 atoms): 67 s (20 k-points, spin-polarised, light settings) and 71 s (81 k-points) on 16 vCPUs.", "The learned potential PET-OMat, finite-difference Hessian to precondition DFT's relaxation (12 atoms): 10 s on 4 vCPUs (AMD EPYC).", "VASP, PBE relaxation (12 atoms, 20 k-points, 3 steps): 1.7 min on 16 vCPUs (Intel Xeon).", "VASP, PBE single point with band energies (12 atoms, 24 k-points, bands at 53 k-points): 4.0 min on 16 vCPUs (AMD EPYC).", "Together these used 2.1 vCPU-hours."]}}